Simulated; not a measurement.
{"formula": "Ba4Ag3Te", "space_group": "Pm", "property": "relaxed structure and formation energy", "method": {"name": "r²SCAN", "program": "dft", "known_error": "On alloys and other crystals with few anions or none in our tests, it missed measured formation enthalpies by 0.05 eV per atom and volumes by 1.5% on average. Its competing phases and elements may have used any of our builds. Put on one zero, their energies agreed within 0.13 meV per atom in nine of ten, but about one magnetic run in fifty ended in another state."}, "notes": ["A learned potential took the relaxation's first steps, and DFT finished it. No distortion of lower symmetry was looked for, except any that an order of spins or orbitals brings, so the crystal may be unstable against one.", "The values with spin–orbit coupling rest on a further run, with no atom moved and the spins started along c. All the others leave it out.", "The hull is built from a list of measured and predicted phases of these elements, in the same method. Most of those were relaxed by a learned potential and then loosely by DFT, which in a few left the potential's cell as it was.", "In our tests the cohesive energies of 22 transition metals missed by 0.4 eV per atom on average, and a compound carries its elements' errors in proportion.", "The states at the Fermi level are averaged over about 0.1 eV.", "A label such as Ba1 counts that element's sites, in the structure's order.", "The formation energy is relative to bcc Ba, fcc Ag and trigonal Te.", "Our list of phases has no other structure of this formula, so none was compared."], "caution": "Some of these results are doubtful; see the notes after them.", "structure": {"cell": {"a": 6.693, "b": 5.083, "c": 8.846, "beta": 90.91}, "sites": [["Ba", "1a", 0, 0, 0], ["Ba", "1a", 0.2129, 0, 0.5162], ["Ba", "1b", 0.4908, 0.5, 0.8798], ["Ba", "1b", 0.6938, 0.5, 0.377], ["Ag", "1a", 0.5281, 0, 0.145], ["Ag", "1a", 0.7307, 0, 0.6613], ["Ag", "1b", 0.9571, 0.5, 0.7222], ["Te", "1b", 0.1821, 0.5, 0.2377]], "relaxed_in": "r²SCAN", "before_relaxation": {"source": "a calculated one from the Open Quantum Materials Database", "space_group": "Pm", "cell": {"a": 6.679, "b": 5.069, "c": 8.754, "beta": 90.5}, "sites": [["Ba", "1a", 0, 0, 0], ["Ba", "1a", 0.2161, 0, 0.5142], ["Ba", "1b", 0.4904, 0.5, 0.8786], ["Ba", "1b", 0.6998, 0.5, 0.3747], ["Ag", "1a", 0.5223, 0, 0.1469], ["Ag", "1a", 0.7263, 0, 0.6595], ["Ag", "1b", 0.9656, 0.5, 0.7221], ["Te", "1b", 0.1863, 0.5, 0.2371]]}}, "values": {"formation_energy_eV_per_atom": -0.626, "energy_above_hull_meV_per_atom": 104, "cohesive_energy_eV_per_atom": 3.0, "band_gap_eV": 0.0, "states_at_fermi_level_per_eV_per_atom": 0.66, "unenhanced_sommerfeld_coefficient_mJ_per_K2_per_mol_of_atoms": 1.55, "density_g_per_cm3": 5.52, "volume_Å3_per_atom": 37.61, "magnetic_order": "ferromagnetic", "kind_of_order_is_decided_in_this_method": false, "net_moment_μB_per_formula_unit": 0.44, "formation_energy_with_spin_orbit_eV_per_atom": -0.624, "band_gap_with_spin_orbit_eV": 0.0, "dimensions_of_bonding": 3, "is_polar": true, "nearest_neighbours_Å": {"Ag–Ag": 3.0, "Ba–Ag": 3.43, "Ba–Te": 3.5}, "neighbours": {"Ba1": "5 Ag at 3.43 to 3.74 Å, 2 Te at 3.50 Å and 4 Ba (2 at 4.30 and 2 at 4.37 Å)", "Ba2": "5 Ag at 3.49 to 3.93 Å, 2 Te at 3.54 Å and 7 Ba at 4.30 to 4.53 Å", "Ba3": "6 Ag at 3.44 to 3.81 Å, 1 Te at 3.81 Å and 8 Ba at 4.30 to 4.67 Å", "Ba4": "5 Ag (2 at 3.44, 1 at 3.50 and 2 at 3.58 Å), 2 Te at 3.51 and 3.62 Å and 2 Ba at 4.30 Å", "Ag1": "7 Ba at 3.43 to 3.93 Å and 2 Te at 3.54 Å", "Ag2 and Ag3": "2 Ag at 3.00 Å (116° apart) and 7 Ba at 3.44 to 3.81 Å", "Te": "7 Ba at 3.50 to 3.81 Å and 2 Ag at 3.54 Å"}, "lowest_mixture_of_other_formulas": [{"formula": "BaAg", "space_group": "Pnma", "share_of_atoms": 0.75, "formation_energy_eV_per_atom": -0.267, "structure_is_from": "the Materials Project"}, {"formula": "BaTe", "space_group": "Fm-3m", "share_of_atoms": 0.25, "formation_energy_eV_per_atom": -2.121, "structure_is_from": "the Materials Project"}], "energy_above_that_mixture_meV_per_atom": 104}, "notes_on_the_results": {"notes": ["The magnetic order is undecided, since no order with opposed spins was tried. DFT often gives a metal weak moments that the real one lacks, so this one's may not be real.", "Its states at the Fermi level have no value with spin–orbit coupling, since the ground state and the further runs with it and without it don't all have the same net moment, which may or may not be the coupling's doing."]}, "run_times": {"relaxation_and_ground_state": ["The learned potential PET-MAD, first guess at the structure, which DFT may not use (8 atoms): 9 s on 4 vCPUs (AMD EPYC).", "r²SCAN single point, 2 runs (8 atoms): 29 s (120 k-points, light settings) and 68 s (36 k-points, spin-polarised) on 4 vCPUs (Intel Xeon).", "r²SCAN single point, 2 runs (8 atoms, 120 k-points, spin-polarised, light settings): 12 to 14 s each on 16 vCPUs (AMD EPYC).", "r²SCAN relaxation, 4 runs (8 atoms): from 17 s (120 k-points, 5 steps) to 98 s (120 k-points, spin-polarised, 7 steps) on 16 vCPUs, summing to 3.8 min.", "r²SCAN single point with band energies (8 atoms, 280 k-points, bands at 224 k-points, spin-polarised): 63 s on 16 vCPUs (AMD EPYC).", "r²SCAN single point with density of states (8 atoms, 80 k-points, 640-point k-mesh for the density of states, spin-polarised): 62 s on 16 vCPUs (Intel Xeon).", "r²SCAN+SOC single point with density of states (8 atoms, 80 k-points, 640-point k-mesh for the density of states): 2.1 min on 16 vCPUs (AMD EPYC).", "Together these used 2.3 vCPU-hours."]}}